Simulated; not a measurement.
{"formula": "RbZn2(BO3)Cl2", "space_group": "R32", "property": "doping limits", "method": {"name": "r²SCAN supercells of the charged native defects, at one k-point, corrected for their size, and set against HSE06's band edges", "program": "VASP 6.6.1, with our DFT code for the band edges and the permittivity, and pydefect 0.10.1 for the correction", "known_error": "Where two crystals' limits differed by 0.75 eV or more, the one with the lower value had reached the higher measured carrier density in 26 of 26 p-type pairs, mostly against three oxides, and 36 of 47 n-type ones, and in wide gaps the limits can be too hopeful by 0.7 eV or more."}, "notes": ["A limit is the Fermi level at which the first of these native defects costs nothing, and says nothing of whether a dopant dissolves or is shallow. The growth may be as rich in Cl as the element is at 0 K, and isn't limited by the hot gas.", "The remaining notes are on the crystal's structure and ground state.", "The gap in r²SCAN is typically 20 to 30% too narrow, by our tests."], "caution": "Some of these results are doubtful; see the notes after them.", "values": {"host_band_gap_eV": 5.61, "p_type_limit_above_valence_band_eV": null, "n_type_limit_below_conduction_band_eV": 0.9, "growth_for_these_limits": "the best for each doping", "are_only_lower_bounds": true}, "structure": {"cell": {"a": 4.972, "c": 27.379}, "sites": [["Rb", "3a", 0, 0, 0], ["Zn", "6c", 0, 0, 0.1926], ["B", "3b", 0, 0, 0.5], ["O", "9e", 0.7236, 0, 0.5], ["Cl", "6c", 0, 0, 0.275]], "relaxed_in": "r²SCAN", "starting_structure": "a calculated one from the Open Quantum Materials Database"}, "ground_state": {"method": "r²SCAN", "program": "our DFT code", "energy_above_hull_meV_per_atom": 0, "magnetic_order": "none"}, "notes_on_the_results": {"notes": ["The limits are from vacancies of Rb, Zn, B, O and Cl; the vacancy of a whole BO₃ ion; interstitial Rb, Zn, B, O and Cl; the antisites O on Rb, O on Zn, O on B, Cl on O, Cl on Rb, Cl on Zn, Cl on B, Rb on O, Rb on Cl, Zn on O, Zn on Cl, Zn on Rb, B on O, B on Cl, B on Zn, O on Cl and Zn on B. Net charges are in brackets, with any spin. With its electrons paired, each is taken at its usual charges, or, if it has none, at growing charges of both signs, up to one that is too great for it, and beyond 4 only as far as its ions' full charges lead. Unpaired electrons are tried where one of those states has a level for them. A listed state needn't be the defect's stable one anywhere in the gap, and at a high charge may include carriers that the host traps beside it. No molecular ion was calculated as an interstitial. The supercell has 54 atoms, and its images lie 9.9 Å apart. There, at one mean-value k-point, away from Γ, VASP relaxed 151 defect structures with PBEsol, and then, with r²SCAN, each defect's best at each charge that it held. A relaxation stops, often at its first step in the second functional, once it is predicted to gain under 4 meV more in the first or 8 meV in the second, and that gain is counted. One that runs out of steps may have up to 50 meV left. The size correction (after Kumagai and Oba) uses a static permittivity of 4.5 to 5.2 by axis.", "Aligned by the mean electrostatic potential, HSE06's valence-band top lies 0.90 eV below r²SCAN's, and its conduction-band bottom 0.34 eV above r²SCAN's, whose gap is 4.37 eV with the supercell's settings. The chemical potentials are bounded by the crystal's competing phases, calculated in our DFT code with r²SCAN at 0 K, and by O₂ at 1000 K and 1 bar, with free energies from CODATA and the NIST-JANAF tables. Any lower form of its own formula is ignored.", "p-type limit: not settled, since the whole cell rearranged around Rb on Cl (2+) and Zn on Cl (3+), which might pin first. The structures that did settle put it at 1.08 eV or more, counted from the valence-band top into the gap. With the Fermi level at that value, interstitial Zn (2+) and interstitial Rb (+) cost nothing. This is with chemical potentials, counted from the elements at 0 K, of −3.50 eV for Rb, −2.22 eV for Zn, −4.98 eV for B, −1.10 eV for O and −1.09 eV for Cl, in equilibrium with O₂ gas at 1000 K and 1 bar, solid Zn₄B₆O₁₃ from the Materials Project and solid Rb₂ZnCl₄ from the Materials Project.", "In that growth, with the Fermi level at the valence-band top, the formation energies, in the order in which the donors would pin it, are −2.16 eV for interstitial Zn (2+), −1.08 eV for interstitial Rb (+), −0.99 eV for the Cl vacancy (+), −0.62 eV for Zn on Rb (+), −0.35 eV for the BO₃ vacancy (3+), −0.17 eV for the O vacancy (2+), −0.04 eV for B on Zn (+), 0.17 eV for Cl on O (+), 0.67 eV for Zn on Cl (2+, spin 1/2), 2.11 eV for Zn on O (4+), 2.43 eV for Zn on O (3+, spin 1/2), 0.83 eV for interstitial Cl (+), 1.85 eV for the BO₃ vacancy (2+, spin 1/2), 2.20 eV for Cl on B (2+), 2.49 eV for Zn on O (2+), 1.35 eV for interstitial Zn (+, spin 1/2), 3.74 eV for interstitial B (2+, spin 1/2), 2.23 eV for Zn on Cl (+), 2.41 eV for the O vacancy (+, spin 1/2), 3.29 eV for O on Rb (+), 7.26 eV for B on O (2+, spin 1/2), 3.95 eV for Cl on B (+, spin 1/2), 4.20 eV for Cl on Zn (+), 4.69 eV for O on B (+), 4.83 eV for O on Zn (+, spin 1/2), 5.13 eV for Zn on O (+, spin 1/2) and 8.29 eV for B on O (+). For interstitial B (3+), Rb on O (+), Rb on O (3+), a lower form of Zn on O (2+), a lower form of Zn on O (4+), a lower form of Zn on O (3+, spin 1/2), B on O (3+), B on O (5+), B on Cl (2+) and B on Cl (4+) there is only a rough estimate from PBEsol, by which each would pin the Fermi level later. Interstitial Zn (2+) has 3 O at 2.25 to 2.48 Å and 3 Cl at 2.37 Å, and one Rb atom has moved 1.2 Å away from it.", "n-type limit: 0.90 eV, counted from the conduction-band bottom into the gap. With the Fermi level there, the Rb vacancy (−) costs nothing. This is in the growth that favours n-type doping most, with chemical potentials, counted from the elements at 0 K, of −2.07 eV for Rb, 0.00 eV for Zn, −1.76 eV for B, −3.27 eV for O and −2.38 eV for Cl, in equilibrium with elemental Zn, solid ZnO from the Materials Project, solid Zn₄B₆O₁₃ from the Materials Project and solid RbCl from the Materials Project.", "In that growth, with the Fermi level at the conduction-band bottom, the formation energies, in the order in which the acceptors would pin it, are −0.90 eV for the Rb vacancy (−), −0.68 eV for interstitial Cl (−), −1.10 eV for Cl on Rb (2−), −0.68 eV for the Zn vacancy (2−), 0.05 eV for interstitial O (2−), 0.52 eV for Zn on B (−), 0.67 eV for O on Cl (−), 0.72 eV for the Cl vacancy (−), 1.57 eV for Zn on B (2−, spin 1/2), 1.97 eV for Cl on Zn (2−, spin 1/2), 1.78 eV for interstitial O (−, spin 1/2), 3.66 eV for the B vacancy (2−, spin 1/2), 3.74 eV for O on Zn (2−), 3.77 eV for Zn on O (2−), 2.13 eV for Cl on Rb (−, spin 1/2), 2.20 eV for Zn on Cl (−), 4.42 eV for B on O (2−, spin 1/2), 5.52 eV for Cl on B (2−), 2.79 eV for the Zn vacancy (−, spin 1/2), 6.77 eV for B on Cl (2−, spin 1), 3.58 eV for Zn on O (−, spin 1/2), 4.23 eV for O on Rb (−), 4.41 eV for Cl on Zn (−), 4.64 eV for B on O (−), 6.07 eV for O on Zn (−, spin 1/2), 6.30 eV for B on Cl (−, spin 1/2), 7.21 eV for Cl on B (−, spin 1/2) and 8.79 eV for O on B (−). Where a defect costs more at a greater charge, by these energies it never takes that charge with the Fermi level in the gap. For the B vacancy (3−), O on Rb (3−), O on B (3−), O on B (5−), Cl on Zn (3−), a lower form of Cl on B (2−), Cl on B (4−), Rb on O (−), Rb on O (3−), a lower form of Zn on O (2−), Zn on O (4−), Zn on Cl (3−), B on O (3−) and B on Cl (4−) there is only a rough estimate from PBEsol, by which each would pin the Fermi level later. Around the Rb vacancy (−), its 6 nearest Cl (at first 3.28 Å away) move about 0.1 Å outwards.", "HSE06 often falls short in a gap this wide. DD-RSH-CAM, a hybrid whose exact exchange follows the crystal's screening in r²SCAN, puts the band edges 8.7 eV apart, by our DFT code and without spin–orbit coupling. In oxides that is often 0.5 eV or more too wide. With its edges in place of HSE06's, the same defects would give an n-type limit of 1.81 eV. That can't be trusted across so large a difference, but the limits from HSE06 are probably too hopeful.", "O on Rb (3+), O on Rb (2+), O on Zn (2+), O on B (3+), O on B (2+), Cl on Rb (2+), Cl on Rb (+), Cl on Zn (3+), Cl on Zn (2+), Cl on B (4+), Cl on B (3+) and Rb on Cl (4+) are left out, since each doesn't hold that charge here, and takes electrons from the valence band or from distant atoms. O on Zn (4−), O on Zn (3−), Cl on Rb (4−), Cl on Rb (3−), Rb on Cl (2−), Rb on Cl (−) and B on Cl (3−) are left out, since each doesn't hold that charge here, and gives electrons to the conduction band or to distant atoms. Whether a defect holds a charge was tested only in PBEsol or r²SCAN, so a state that is left out might be held with the Fermi level between r²SCAN's band edge and HSE06's. One of the runs for O on Rb (3−) gave no usable energy, so a cheaper form may have been missed. A hole or an electron in a wide orbital that is made of a band's own states is taken to move with that band's edge from r²SCAN to HSE06. The formation energies above include that change, which is 0.34 eV for Zn on B (2−, spin 1/2)."]}, "run_times": {"this_property": ["Our DFT code, r²SCAN single point (9 atoms, 49 k-points): 8 s on 4 vCPUs (AMD EPYC).", "Our DFT code, HSE06 single point with band energies (9 atoms, 32 k-points, bands at 1 k-point): 23 s on 16 vCPUs (AMD EPYC).", "Our DFT code, r²SCAN single point with band energies (9 atoms, 108 k-points, bands at 4 k-points): 10 s on 4 vCPUs (AMD EPYC).", "Our DFT code, r²SCAN DFPT Γ-point phonons, permittivity and Born charges with their ground state (9 atoms, 49 k-points, further k-points of its own for the field's response): 23 s on 16 vCPUs (AMD EPYC).", "pydefect, finite-size charge corrections, 208 runs: 1 to 4 s each on 4 vCPUs, summing to 8.2 min.", "Our DFT code, r²SCAN DFPT permittivity and Born charges with their ground state (9 atoms, 49 k-points, further k-points of its own for the field's response): 37 s on 4 vCPUs (AMD EPYC).", "Our DFT code, RPA@r²SCAN dielectric matrix at one q-point with its ground state (9 atoms, 4 k-points, 815 empty bands, 150 eV screening cutoff): 6 s on 16 vCPUs (AMD EPYC).", "Our DFT code, DD-RSH-CAM single point (9 atoms, 32 k-points): 11 s on 16 vCPUs (AMD EPYC).", "Our DFT code, DD-RSH-CAM's screened stand-in single point with band energies (9 atoms, 32 k-points, bands at 1 k-point): 35 s on 16 vCPUs (Intel Xeon).", "Its runs, timed or not, include those on the perfect crystal, and any on an element, but not those behind its hull of competing phases."]}}